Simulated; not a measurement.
{"formula": "Gd3AlO6", "space_group": "Cmc2_1", "property": "band gap", "method": {"name": "HSE06, without phonons or spin–orbit coupling", "program": "dft"}, "notes": ["HSE06 with spin–orbit coupling isn't set up here for magnets.", "Coordinates of k are in the reciprocal axes of the conventional cell.", "The remaining notes are on the crystal's structure and ground state.", "r²SCAN can choose the wrong magnetic order, or give one to a crystal that really has none."], "caution": "The crystal's structure or ground state is in some doubt; see the notes after the results.", "structure": {"cell": {"a": 8.952, "b": 11.218, "c": 5.43}, "sites": [["Gd", "4a", 0, 0.1042, 0], ["Gd", "8b", 0.1923, 0.3938, 0.0431], ["Al", "4a", 0, 0.3062, 0.58], ["O", "4a", 0, 0.2861, 0.2573], ["O", "4a", 0, 0.454, 0.7], ["O", "8b", 0.1518, 0.2394, 0.7399], ["O", "8b", 0.16, 0.0142, 0.2737]], "relaxed_in": "r²SCAN", "starting_structure": "a calculated one from the Open Quantum Materials Database"}, "values": {"band_gap_eV": 5.82, "gap_type": "indirect", "valence_top_at": "zone-boundary point k = (0, 1, 0)", "conduction_bottom_at": "Γ", "least_direct_gap_eV": 5.99, "least_direct_gap_at": "Γ", "band_gap_with_spin_orbit_eV": null}, "ground_state": {"method": "r²SCAN", "program": "dft", "energy_above_hull_meV_per_atom": 12, "band_gap_eV": 4.52, "magnetic_order": "antiferromagnetic", "kind_of_order_is_decided_in_this_method": false}, "notes_on_the_results": {"notes": ["The remaining notes are on the crystal's structure and ground state.", "The magnetic order is undecided, since the lowest states are too close to rank with confidence.", "The gap depends on the order: in r²SCAN and on the same k-points, another state, with a net moment of 7.0 μB per formula unit, has a gap that is 0.08 eV narrower."], "on_the_method": {"known_error": "In our tests on crystals other than halides to which it gave 4 to 6 eV, HSE06 missed 14 measured band gaps by 0.4 eV on average, nearly always too narrow, and 28 edges of absorption by as much, either way."}}, "run_times": {"this_property": ["HSE06 single point with band energies (20 atoms, 36 k-points, bands at 2 k-points, spin-polarised): 2.7 min on 16 vCPUs (AMD EPYC)."]}}